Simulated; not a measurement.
{"material": "amorphous SiO₂/largely crystalline HfO₂ with an oxide layer of 75% Ca and 25% Nb", "family": "dipole layers between amorphous silica and largely crystalline hafnia", "design": {"dopant": "Nb", "codopant": "Ca", "share": 75}, "added_cations_1e14_per_cm2": {"Ca": 5.44, "Nb": 1.81}, "method": "Learned potentials made this structure. NEP89 quenched the two films, and PET-MAD relaxed them, and then, with every mass set to 25 u, melted the middle of the stack at 5000 K, held it at 3200 K for 4.5 ps, cooled it to 1400 K in 9 ps and then to 100 K, and relaxed it. r²SCAN at 500 eV (PAW, Γ point, dipole correction) then relaxed it for up to 12 steps, towards 0.12 eV/Å. Atoms tagged 0 stayed where the potentials put them, and those tagged 2 moved as one body. The undoped stacks' and crystalline oxides' values were calculated beforehand in the DFT code, with the same PAW files. A threshold shift is the vacuum step of a blank, which is the same stack with a layer of HfO₂, less this stack's.", "check_against_measurements": "This method missed its check: for six elements, differences between mean shifts were 0.32 V off, where 0.25 was allowed and predicting no change gives 0.44. That supports a large change's direction, and not its size. The other quantities are unchecked. No measured shift was compared for Ca. No measured shift was compared for Nb.", "limits": "There is no silicon channel, gate metal or fixed charge, and the layer was put at the interface by hand. The potentials have no explicit long-range electrostatics. PET-MAD's energies favour large dipoles more than r²SCAN's do, so it probably exaggerates differences between layers. The slab's free faces can set its gap. The melt's height is fixed by an assumed volume for each oxide, which the added thickness mostly repeats.", "note": "This is one small glass. Its step scatters from glass to glass by 0.6 to 1.2 V, depending on the layer, so only the mean of many is a prediction. A state's shares are as the DFT code divides it among the atoms, and another division would give other shares.", "zero_of_the_shifts": "The blank only adds HfO₂ to HfO₂, which should shift nothing, yet its vacuum step lies 0.26 ± 0.05 V from that of the stack with no layer, for an unknown cause. So the zero of these shifts is unsure by about that much, and those from the blank were mostly more negative than the measured ones.", "threshold_shift_of_all_cells_V": {"mean": -0.777, "standard_error": 0.077, "cells": 128, "mean_from_the_stack_with_no_layer": -0.513}, "r2SCAN": {"vacuum_step_hafnia_less_silica_eV": -0.105, "slab_gap_eV": 4.06, "highest_filled_state_shares": {"O": 0.95, "Si": 0.0, "Hf": 0.05, "Ca": 0.0, "Nb": 0.0}, "lowest_empty_state_shares": {"O": 0.67, "Si": 0.25, "Hf": 0.0, "Ca": 0.06, "Nb": 0.01}, "threshold_shift_V": -1.756, "largest_force_left_eV_per_angstrom": 0.107, "dopants": {"Ca": {"effective_coordination_number": 4.48, "oxygen_bond_angstrom": 2.301, "share_of_its_oxygens_on_Si": 0.62, "share_of_its_oxygens_on_Hf": 0.46}, "Nb": {"effective_coordination_number": 4.48, "oxygen_bond_angstrom": 1.888, "share_of_its_oxygens_on_Si": 0.6, "share_of_its_oxygens_on_Hf": 0.3}}, "Si_O_Si_bridges": 40, "oxygens_on_one_Si": 16, "O_O_bonds": 0}, "structure_from_the_learned_potentials": {"cell_angstrom": [10.5, 10.5, 29.0], "elements": "O O O O Si O Si O O O O O Si O O Si Si Si O Si Si O O O Si O Si O O Si O O O Si O O O O O Si Si O O Si O O O O O Si Si O O O O O O Si Si O Si O O O Si Si O O Si O O Si O Hf Hf O O O O O O O O O O O O Hf O O Hf Hf O O O Hf Hf O O Hf O Hf Hf O Hf Hf Hf Hf O O Hf O Hf O O O O O O O O O O Hf O O O O Hf Hf Hf Hf O O O O Hf O Hf O O Hf O O O Ca Ca O O O Ca O O O O O Ca Ca Nb O Ca O Nb", "tags": "0100111100100001010001101111000100100000111011001000101111110001101011012121122222111221122212221112111211211122221211112111212221121222222121111111111111111111111", "positions_angstrom": [[7.958, 3.794, 7.722], [6.247, 8.414, 10.048], [5.118, 6.359, 5.422], [9.864, 5.05, 6.171], [1.914, 7.99, 9.904], [0.902, 2.961, 9.934], [3.794, 5.352, 10.177], [6.584, 1.854, 11.971], [9.252, 0.925, 7.873], [0.346, 1.408, 5.74], [5.322, 1.483, 14.411], [6.62, 9.999, 7.736], [1.799, 3.466, 8.684], [5.679, 4.941, 7.511], [5.818, 0.955, 5.563], [8.726, 8.164, 14.335], [1.825, 1.175, 6.418], [7.528, 2.134, 10.686], [1.164, 7.209, 6.629], [4.845, 2.131, 6.113], [5.746, 4.946, 5.878], [5.333, 5.889, 9.986], [5.682, 3.881, 13.233], [1.703, 10.051, 6.423], [0.041, 1.944, 10.922], [4.582, 8.491, 15.2], [6.503, 6.921, 10.636], [6.458, 6.642, 12.207], [5.318, 7.782, 7.751], [0.31, 5.913, 7.203], [3.46, 8.271, 6.077], [0.746, 1.722, 12.308], [8.858, 8.914, 8.902], [5.643, 9.071, 8.685], [2.741, 6.57, 9.869], [2.117, 8.838, 8.502], [7.311, 4.863, 5.413], [4.976, 3.59, 5.362], [1.847, 2.175, 7.706], [2.095, 8.552, 6.903], [9.351, 7.465, 9.472], [9.009, 2.692, 11.022], [6.556, 3.165, 9.772], [9.296, 1.217, 6.244], [7.188, 8.695, 14.115], [3.293, 3.996, 9.273], [4.357, 10.012, 9.003], [9.771, 6.56, 8.228], [8.111, 6.68, 10.191], [6.4, 3.652, 8.195], [5.002, 7.804, 6.151], [8.697, 2.614, 5.668], [0.299, 7.665, 10.283], [8.28, 0.032, 5.694], [10.201, 0.484, 10.188], [7.771, 2.661, 14.2], [3.157, 3.748, 14.023], [8.975, 0.044, 9.194], [6.314, 2.355, 13.553], [2.52, 9.648, 13.775], [6.719, 10.214, 6.098], [3.318, 1.574, 5.84], [5.481, 2.404, 7.624], [3.67, 0.537, 11.875], [3.358, 9.535, 12.34], [8.514, 4.124, 6.225], [2.312, 8.764, 11.28], [6.064, 8.851, 5.474], [7.983, 6.15, 16.085], [7.637, 0.705, 9.911], [1.253, 4.799, 7.935], [4.256, 4.685, 13.206], [6.234, 2.54, 21.815], [8.711, 9.548, 19.544], [7.699, 2.538, 23.208], [1.879, 0.625, 15.986], [10.135, 4.223, 20.031], [0.981, 6.04, 21.818], [0.982, 9.545, 21.815], [0.984, 2.544, 21.824], [8.957, 9.554, 21.617], [3.745, 7.794, 23.574], [7.365, 2.821, 17.313], [4.331, 9.711, 17.544], [2.498, 4.531, 19.54], [6.551, 4.286, 23.637], [3.708, 9.555, 21.618], [0.557, 0.824, 17.678], [9.899, 9.517, 17.928], [3.744, 4.292, 23.584], [5.121, 7.789, 22.108], [7.704, 6.037, 23.206], [9.864, 9.259, 14.083], [1.306, 7.793, 23.627], [8.96, 2.541, 21.625], [5.115, 0.791, 22.107], [6.129, 4.296, 18.222], [7.581, 0.746, 19.21], [10.179, 7.858, 20.012], [10.365, 0.793, 22.109], [4.79, 2.75, 17.91], [2.949, 9.382, 16.042], [3.628, 9.408, 19.39], [6.557, 7.788, 23.633], [3.849, 6.118, 19.472], [8.843, 2.85, 15.949], [7.704, 9.542, 23.204], [3.592, 2.649, 19.468], [10.11, 0.905, 19.864], [1.848, 9.865, 18.457], [2.454, 6.04, 23.204], [6.231, 9.54, 21.818], [2.452, 2.542, 23.212], [8.991, 4.292, 23.581], [10.347, 6.072, 18.163], [1.3, 0.79, 23.636], [4.446, 0.775, 19.87], [4.837, 5.737, 17.851], [8.776, 7.566, 15.901], [9.954, 2.835, 17.857], [8.991, 0.79, 23.582], [2.457, 7.514, 19.109], [4.977, 4.259, 20.008], [8.731, 6.147, 19.46], [6.548, 0.791, 23.633], [1.76, 4.801, 16.655], [3.742, 0.793, 23.58], [1.303, 4.294, 23.639], [10.369, 7.793, 22.105], [8.695, 2.486, 19.488], [0.746, 7.962, 18.138], [10.368, 4.29, 22.113], [7.711, 7.86, 19.406], [8.958, 6.043, 21.621], [8.996, 7.794, 23.574], [3.711, 6.038, 21.621], [2.453, 9.545, 23.202], [3.709, 2.545, 21.626], [5.116, 4.287, 22.112], [0.24, 3.097, 14.836], [6.232, 6.036, 21.822], [0.898, 4.237, 18.431], [4.84, 7.854, 20.01], [7.625, 4.279, 19.64], [9.11, 6.977, 13.304], [0.205, 0.704, 14.258], [0.705, 7.818, 12.989], [4.648, 8.591, 12.519], [9.617, 1.025, 16.182], [8.866, 4.884, 15.547], [3.185, 1.483, 13.874], [1.128, 5.834, 13.859], [6.723, 6.214, 15.037], [4.305, 6.106, 13.89], [3.682, 4.761, 11.679], [7.592, 5.795, 17.62], [7.929, 5.135, 13.3], [4.528, 1.35, 10.032], [1.515, 4.438, 14.87], [1.863, 2.27, 18.497], [5.944, 0.883, 17.566], [1.64, 8.016, 16.34], [5.586, 7.636, 13.955]]}, "structure_after_r2SCAN": {"cell_angstrom": [10.5, 10.5, 29.0], "elements": "O O O O Si O Si O O O O O Si O O Si Si Si O Si Si O O O Si O Si O O Si O O O Si O O O O O Si Si O O Si O O O O O Si Si O O O O O O Si Si O Si O O O Si Si O O Si O O Si O Hf Hf O O O O O O O O O O O O Hf O O Hf Hf O O O Hf Hf O O Hf O Hf Hf O Hf Hf Hf Hf O O Hf O Hf O O O O O O O O O O Hf O O O O Hf Hf Hf Hf O O O O Hf O Hf O O Hf O O O Ca Ca O O O Ca O O O O O Ca Ca Nb O Ca O Nb", "tags": "0100111100100001010001101111000100100000111011001000101111110001101011012121122222111221122212221112111211211122221211112111212221121222222121111111111111111111111", "positions_angstrom": [[7.958, 3.794, 7.722], [6.279, 8.438, 10.018], [5.118, 6.359, 5.422], [9.864, 5.05, 6.171], [1.861, 8.008, 9.887], [0.845, 2.997, 9.886], [3.749, 5.402, 10.111], [6.51, 1.949, 11.963], [9.252, 0.925, 7.873], [0.346, 1.408, 5.74], [5.116, 1.734, 14.344], [6.62, 9.999, 7.736], [1.799, 3.466, 8.684], [5.679, 4.941, 7.511], [5.818, 0.955, 5.563], [8.515, 8.576, 13.983], [1.825, 1.175, 6.418], [7.503, 2.149, 10.707], [1.164, 7.209, 6.629], [4.845, 2.131, 6.113], [5.746, 4.946, 5.878], [5.299, 5.9, 9.911], [5.505, 4.07, 13.107], [1.703, 10.051, 6.423], [0.024, 1.983, 10.885], [4.422, 8.772, 15.041], [6.458, 6.933, 10.574], [6.329, 6.724, 12.133], [5.318, 7.782, 7.751], [0.31, 5.913, 7.203], [3.46, 8.271, 6.077], [0.794, 1.844, 12.247], [8.858, 8.914, 8.902], [5.643, 9.071, 8.685], [2.708, 6.616, 9.794], [2.117, 8.838, 8.502], [7.311, 4.863, 5.413], [4.976, 3.59, 5.362], [1.847, 2.175, 7.706], [2.095, 8.552, 6.903], [9.323, 7.453, 9.473], [8.991, 2.692, 11.03], [6.555, 3.174, 9.759], [9.296, 1.217, 6.244], [6.964, 9.023, 13.777], [3.291, 4.01, 9.234], [4.357, 10.012, 9.003], [9.771, 6.56, 8.228], [8.068, 6.645, 10.15], [6.4, 3.652, 8.195], [5.002, 7.804, 6.151], [8.697, 2.614, 5.668], [0.262, 7.672, 10.27], [8.28, 0.032, 5.694], [10.196, 0.505, 10.189], [7.58, 2.99, 14.101], [2.973, 4.007, 13.956], [8.963, 0.049, 9.206], [6.138, 2.578, 13.482], [2.44, 9.911, 13.576], [6.719, 10.214, 6.098], [3.318, 1.574, 5.84], [5.481, 2.404, 7.624], [3.568, 0.727, 11.654], [3.278, 9.737, 12.157], [8.514, 4.124, 6.225], [2.212, 8.887, 11.196], [6.064, 8.851, 5.474], [7.895, 6.638, 15.837], [7.626, 0.72, 9.926], [1.253, 4.799, 7.935], [4.099, 4.894, 13.136], [5.956, 3.213, 21.512], [8.424, 10.159, 19.246], [7.42, 3.211, 22.904], [1.672, 1.07, 15.7], [9.87, 4.905, 19.728], [0.702, 6.714, 21.515], [0.703, 10.218, 21.512], [0.705, 3.217, 21.521], [8.678, 10.227, 21.314], [3.466, 8.467, 23.271], [7.162, 3.422, 17.133], [4.064, 10.332, 17.256], [2.267, 5.196, 19.2], [6.273, 4.959, 23.334], [3.43, 10.228, 21.315], [0.337, 1.416, 17.53], [9.646, 10.103, 17.661], [3.465, 4.965, 23.281], [4.842, 8.462, 21.805], [7.425, 6.71, 22.903], [9.599, 9.707, 13.674], [1.028, 8.466, 23.324], [8.681, 3.214, 21.322], [4.836, 1.464, 21.804], [5.888, 4.952, 17.942], [7.316, 1.364, 18.926], [9.914, 8.491, 19.722], [10.087, 1.466, 21.806], [4.548, 3.43, 17.595], [2.781, 9.846, 15.736], [3.386, 10.065, 19.121], [6.278, 8.461, 23.33], [3.63, 6.783, 19.17], [8.658, 3.365, 15.796], [7.425, 10.215, 22.9], [3.36, 3.315, 19.162], [9.853, 1.552, 19.547], [1.564, 10.491, 18.327], [2.175, 6.714, 22.9], [5.952, 10.213, 21.515], [2.173, 3.215, 22.909], [8.712, 4.965, 23.278], [10.124, 6.712, 17.873], [1.021, 1.464, 23.333], [4.203, 1.445, 19.559], [4.651, 6.426, 17.556], [8.619, 8.067, 15.575], [9.734, 3.452, 17.62], [8.712, 1.463, 23.279], [2.238, 8.15, 18.79], [4.73, 4.926, 19.7], [8.504, 6.768, 19.189], [6.27, 1.464, 23.33], [1.447, 5.359, 16.316], [3.463, 1.466, 23.277], [1.024, 4.968, 23.336], [10.09, 8.466, 21.802], [8.394, 3.121, 19.192], [0.501, 8.584, 17.886], [10.089, 4.963, 21.81], [7.451, 8.468, 19.107], [8.68, 6.716, 21.318], [8.717, 8.468, 23.271], [3.432, 6.711, 21.318], [2.174, 10.218, 22.899], [3.43, 3.218, 21.323], [4.837, 4.96, 21.809], [-0.023, 3.495, 14.535], [5.954, 6.709, 21.519], [0.65, 4.886, 18.146], [4.596, 8.52, 19.716], [7.352, 4.913, 19.392], [8.976, 7.342, 13.048], [-0.108, 1.109, 14.173], [0.612, 8.195, 12.943], [4.543, 8.776, 12.312], [9.382, 1.548, 16.055], [8.814, 5.378, 15.339], [2.896, 1.782, 13.544], [1.006, 6.079, 13.4], [6.608, 6.548, 14.833], [4.142, 6.337, 13.77], [3.545, 4.872, 11.607], [7.446, 6.365, 17.357], [7.886, 5.427, 13.133], [4.574, 1.419, 9.885], [1.283, 4.8, 14.588], [1.646, 2.908, 18.203], [5.65, 1.524, 17.214], [1.378, 8.59, 16.067], [5.408, 7.886, 13.819]]}, "run_times": ["melt and quench of 2 cells with the learned potential PET-MAD, 64 runs (163 atoms): 3,437 to 7,328 s each on 4 vCPUs (AMD EPYC).", "r²SCAN relaxation, 128 runs (163 atoms): 124 to 927 s each on 16 vCPUs (AMD EPYC, Intel Xeon).", "HSE06 single point, 4 runs (163 atoms): 582 to 1,084 s each on 16 vCPUs (AMD EPYC, Intel Xeon)."]}